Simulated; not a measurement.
{"formula": "Ba2AgGa4Sn3", "space_group": "P-4m2", "property": "Bader charges", "method": {"name": "r²SCAN, with Bader's analysis of the density", "program": "our DFT code", "known_error": "In our tests on over 100 crystals, our DFT code's and VASP's mean charges of an element differed by 0.01 e in the median, and by about 0.3 e at most, in perchlorates, where our DFT code's match a calculation with all the electrons."}, "notes": ["Sites are numbered by element in the order of the structure's list, and are given only where an element's atoms differ by 0.05 e or more.", "A Bader charge is not an oxidation state: in a salt it's usually smaller, and in an alloy it also counts how the atoms share the space.", "Our own script averages the atoms' charges, and gives any maximum of the density on a bond between two like atoms of a non-metal or metalloid to those atoms.", "Electrons between the atoms, as in an electride, count as an atom's unless the density has a maximum there.", "The values leave out spin–orbit coupling."], "values": {"mean_charges_e": {"Ba": 1.27, "Ag": -0.5, "Ga": -0.21, "Sn": -0.41}, "charges_of_unlike_sites_e": {"Sn1": -0.28, "Sn2": -0.47}, "mean_basin_volumes_Å3": {"Ba": 28.1, "Ag": 25.5, "Ga": 22.5, "Sn": 30.0}}, "structure": {"cell": {"a": 4.886, "c": 10.956}, "sites": [["Ba", "2g", 0, 0.5, 0.249], ["Ag", "1a", 0, 0, 0], ["Ga", "1c", 0.5, 0.5, 0.5], ["Ga", "1d", 0, 0, 0.5], ["Ga", "2g", 0, 0.5, 0.8773], ["Sn", "1b", 0.5, 0.5, 0], ["Sn", "2g", 0, 0.5, 0.627]], "relaxed_in": "r²SCAN", "starting_structure": "a calculated one from the Alexandria database"}, "ground_state": {"method": "r²SCAN", "program": "our DFT code", "energy_above_hull_meV_per_atom": 64, "magnetic_order": "none"}, "run_times": {"this_property": ["Our DFT code, r²SCAN single point with Bader charges (10 atoms, 384 k-points): 37 s on 4 vCPUs (AMD EPYC)."]}}